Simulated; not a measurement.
{"formula": "LiMn2O4", "space_group": "C2/m", "property": "band gap and magnetic moments under pressure", "method": {"name": "r²SCAN+U (U = 1.7 eV on Mn), from cells of slightly less and more volume with the shape and atoms relaxed, at 0 K", "program": "dft", "known_error": "In our tests of r²SCAN on nine mostly stiff crystals without moments, the gap's dE/d ln V was on average 1.0 eV from the measured one and its dE/dP 7 meV per GPa, though a soft crystal's error per GPa can be many times that, and those tests say nothing of a magnet's slopes."}, "notes": ["The remaining notes are on the crystal's structure and ground state.", "In our tests on oxides, the gap in r²SCAN with a U missed measured ones by 0.5 eV on average, and was about as often too wide as too narrow.", "r²SCAN+U can choose the wrong magnetic order, or give one to a crystal that really has none.", "With a U, an order of the d orbitals can distort a crystal far more than it really does."], "caution": "Some of these results are doubtful; see the notes after them.", "values": {"gap_slope_with_pressure_meV_per_GPa": -3.2, "gap_slope_with_log_volume_eV": 0.43, "least_direct_gap_slope_with_log_volume_eV": 1.45, "log_moment_slope_with_log_volume": 0.29, "hydrostatic_bulk_modulus_GPa": 132}, "measured": ["Measured on LiMn2O4 (cubic spinel, Fd-3m): bulk modulus 119 GPa (powder, 300 K, high-pressure synchrotron XRD)."], "structure": {"cell": {"a": 10.359, "b": 5.682, "c": 5.727, "beta": 123.2}, "sites": [["Li", "4i", 0.3878, 0, 0.6369], ["Mn", "2a", 0, 0, 0], ["Mn", "2c", 0, 0, 0.5], ["Mn", "4e", 0.25, 0.25, 0], ["O", "4i", 0.2518, 0, 0.2223], ["O", "4i", 0.2529, 0, 0.7818], ["O", "8j", 0.0271, 0.2264, 0.7763]], "relaxed_in": "r²SCAN+U (U = 1.7 eV on Mn)", "starting_structure": "a measured one from the Crystallography Open Database"}, "ground_state": {"method": "r²SCAN+U", "program": "dft", "energy_above_hull_meV_per_atom": 3, "band_gap_eV": 0.79, "magnetic_order": "ferrimagnetic"}, "notes_on_the_results": {"notes": ["With 2% less and more volume (steps of 0.02 in ln V), and the shape and atoms relaxed, in the same magnetic order, the pressure changes by +2.75 and −2.53 GPa, which is a bulk modulus of 132 GPa. Each 1% of volume changes a by 0.36%, b by 0.30% and c by 0.33%, and the angles too.", "The r²SCAN+U gap changes by −9 meV when squeezed and by +8 meV when stretched, so dE/d ln V is 0.43 eV and dE/dP is −3.2 meV per GPa.", "The least direct gap changes by −32 meV when squeezed and by +26 meV when stretched, so its dE/d ln V is 1.45 eV and its dE/dP is −11.0 meV per GPa.", "The integral of the spin density's size, which is 1.05 μB per atom, changes by −0.57% when squeezed and by +0.59% when stretched, so d ln m/d ln V is 0.29. The net moment doesn't change.", "A slope of under 1 eV in the volume is within the method's error, so even its sign is unsure.", "The remaining notes are on the crystal's structure and ground state.", "The crystal's structure is within 0.1 Å of space group Imma.", "The crystal's relaxation began in space group Fd-3m with 14 atoms in the primitive cell, and didn't keep that symmetry."]}, "run_times": {"this_property": ["r²SCAN+U relaxation in a fixed cell, 7 runs (14 atoms, 300 k-points, spin-polarised): from 17 s (2 steps) to 40 s (6 steps) on 16 vCPUs (AMD EPYC), summing to 3.3 min.", "r²SCAN+U single point with band energies, 3 runs (14 atoms, 300 k-points, bands at 76 k-points, spin-polarised): 14 to 19 s each on 16 vCPUs (AMD EPYC), summing to 49 s.", "Together these used 66 vCPU-minutes."]}}